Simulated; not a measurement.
{"film": "W", "face": "W(110)", "precursor": "WH2Cp2", "co_reactants": ["CH3CH2I", "H2"], "abbreviations": {"CpH": "cyclopentadiene, C5H6", "Cp": "cyclopentadienyl, C5H5"}, "about": "A calculated cycle of thermal atomic layer deposition (ALD), in growth on one face of the film itself, so it says nothing of nucleation on another material. Its values are calculated, and use a measurement only where they say so. The precursor and the process may never have been tried, and volatility wasn't calculated. * marks an adsorbed species, (g) a gas and (s) a solid. Formulas show which atoms are joined, and no multiple bonds.", "caveat": "In rev-vdW-DF2's tests of this slab with Cl, CO and an adatom, a finer k-mesh than the energies' moved an energy of adsorption by up to 0.04 eV (2.1%), a wider cell (where the site was the same) by 0.010 eV (0.5%), and more held layers by 0.02 eV (0.8%), where the percentages are of those energies' mean size.", "series": ["Thermal ALD on W(110) with CH3CH2I and then H2, in which the metal's precursor changes", "Thermal ALD on W(110) from WH2Cp2, in which the co-reactant changes", "Thermal ALD from WH2Cp2 and CH3CH2I and then H2, in which the film or its face changes"], "conditions": "WH2Cp2 at 10 Pa for 2 s, then CH3CH2I at 100 Pa for 10 s, then H2 at 100 Pa for 10 s, each followed by 5 s in vacuum.", "method": {"slab": "The slab was cut from the crystal at rev-vdW-DF2's lattice (a = 3.172 Å), and is 6.7 Å thick, with its lowest 50% of atoms held.", "dft": "Plane-wave PAW DFT in our DFT code. Each adsorbed fragment and each step was calculated alone on a slab about 11 to 14 Å wide. Learned potentials proposed poses and paths, and rev-vdW-DF2 gave the structures and the adsorbates' harmonic vibrations. r²SCAN+rVV10, optB88-vdW and RPBE are single points on those. optB88-vdW is close kin to rev-vdW-DF2, so their agreement shows little. RPBE has no dispersion, and can leave a molecule unbound on those structures, which acts as a false barrier to its landing, so its kinetics means little for bulky precursors.", "network": "The steps were listed by rule: the loss of each ligand, the scissions of small fragments, chosen transfers of H and of ligands, and the ways to volatile products. A step outside that list may be faster. A metal complex or silane that any of our cycles doses is taken only in the pose in which it lands, even where a step makes it on the face. Some have a form that is lower by 0.2 to about 2 eV, so such a step can be far too slow. A larger ligand breaks down only by the one or two routes that a rough search with the learned potential PET-MAD found easiest, and takes H in one order. That choice matters: for one Ru precursor, adding other cycles' carbon fragments cut the growth 7 to 600 times, and the precursor's own deposition thousands of times.", "rates": "Harmonic transition-state theory, on the adsorbates' own modes less a saddle's lowest, with those under 50 cm⁻¹ raised to that, and ideal gases with their full entropy. There's no tunnelling, and equivalent paths count once. Diffusion and a molecule's landing in its adsorbed state are assumed to have no barrier. An atom joins or leaves a solid, with no barrier, as a bare adatom. On a flat face a lone one usually lies well above the solid, so the last ligand may leave more easily at a real step or island. A metal atom can also do so with one of the face's O, as at a kink, and in a further run with one halogen. Either can give etching, which may or may not be real. Where DFT's layers of a compound film's own elements, or of Al or Zn, gather into islands, atoms also pass straight between those and the solids, which can speed etching as well as growth, though a step's values are a lone adatom's. Other atoms first have to leave theirs.", "simulation": "Our own mean-field rate equations, with 15 sites a nm² and nothing fitted to measurements, ran from the clean face for up to 100 cycles. Residues can go on building up for thousands, so even a growth that isn't marked as still changing may later fall, or stop. By-products never return, one with a metal, Si or B but no C or H leaves no faster than its vapour pressure in that functional allows (where it isn't also a reactant, and the calculated solids and 100 Pa of O2 can make it up; RPBE's is often many powers of ten above the others', and can give false etching), and the face keeps its structure. In a cycle, residues stay on top and block the face, and a solid that their chemical potentials favour is only noted. The precursor was also run by itself, on the steps that all its cycles on this face share, and once more with its metal's carbides, nitrides, oxides and phosphides free to grow and one atomic layer of the film within reach. Any carbon of its own can also become graphite, with no barrier, in a third such run, and in no other. In those three its own O, and its N except on a nitride, are crowded as its other fragments are. No other solid has a surface of its own, so the model can miss the growth of an oxide that ends a real window. The cycles ended sooner only where they repeated exactly, or were very slow to integrate. Any others are marked as still changing if their deposit varied by over 5% plus 0.005 atoms a nm² in the last 30, unless they swing. A swing's mean can depend on the time steps. Bare foreign adatoms that are under 1e-20 a site name no solid, unless the face also holds islands of them, or bare carbon chains. A gas whose solids weren't calculated is assumed to have another halide's vapour pressure: WI3 takes WCl3's and WI4 takes WCl4's. In rev-vdW-DF2 at 300 °C, 37 pairs of one metal's like chlorides, bromides and iodides, of which at least one was under 100 Pa, differed by a mean 0.8 powers of ten (6% of the free energy of vaporisation), and Mo's and Rh's fluorides by up to 4.", "crowding": "A fragment's binding weakens as in DFT's layers of it, or of one with the same two or more atoms other than H, and steeply beyond the densest, which a small cell can make too sharp for a large ligand. Any other, and NH3, is raised by the layer's spreading pressure times its van der Waals footprint, and if it's volatile by at most its binding. Any attraction in DFT's layers is left out, unless single atoms gather into islands. A gas with a calculated vapour pressure counts as volatile above 1e-4 Pa, a sharp switch that can itself start or stop the growth. Only this cycle's own layers lend their curves, so another cycle on this face may crowd the same fragment differently. A molecule that may lie on top of the layer takes almost no room, so one that evaporates slowly can pile up past a layer. A metal complex's saddle is raised as its reactants are, and any other by the mean of its two sides. There are no hydrogen bonds between unlike species, so NH3 and H2O are hindered too much. In 5678 of our rev-vdW-DF2 calculations of a fragment or a saddle in a layer of another, made after this rule was chosen, the mean rise was 0.52 eV, and 0.80 eV by this rule, whose mean error was 0.50 eV (77% of the rises' mean size). 40% of those layers were of O, CO, Cl or F, and 75% on pure metals. A full layer can jam, since a step's products need their whole size in it, which can give a false lack of growth. Growth can be very sensitive to those sizes: making one residue 7% smaller cut one cycle's a hundredfold, and giving fragments that differ only in H their own sizes, in place of one, moved some onsets by over 200 K, in several functionals alike. The model also assumes that H crowds only H, that bare metal atoms crowd only each other, that a co-reactant's own O, N, halogen, Si, B, Al or Zn species crowd only each other (but for O beside a halide or oxide precursor), and that all the rest crowd each other. In DFT's layers those groups do crowd each other. The assumption stands in for a real layer's defects and for reactions on top of it, so the groups' amounts can add up to more than a real face holds. One further run has a single group. Where a layer was calculated in two cells, and its lone fragment binds more strongly in the wider one than in the narrower, that gain is left out, as is any smaller repulsion."}, "checks_against_measurements": ["This model missed our pass mark against published processes (70% of each outcome right, and temperatures within 50 K, better than guessing their median and 75% in order). So did an earlier version, whose cases guided its changes. It ran at its own doses, on flat faces, and is fitted to no case, but wasn't built blind to any. Growth counted, self-limited or not, at any temperature that the paper tried, unless one foreign solid stayed favoured. The figures are rev-vdW-DF2's. Its new cases are too few for a pass. Of 6 processes that grew the metal, it grew it in 3, but all of those are just old cases with one more dose. In 6 that grew an oxide or a nitride, it grew no metal, but nothing else either. For 7 precursors, its temperatures of decomposition were a mean 219 K from the published ones (42% of the absolute temperature; +162 K with its sign), or 120 K (23%; +40 K) if their carbon can become graphite, against 85 K for guessing their median. Many of the published ones are only upper bounds, and one is disputed. On the old cases, which are no test of the changes, it grew the metal in 19 of the 24 that did (RPBE in 4, and rev-vdW-DF2 in 2 if every adsorbate crowds every other), and wrongly in 3 of the 11 that didn't. It was off by 78 K (16%; +58 K) in 18 lowest reported temperatures of growth, against 47 K for guessing, and by 267 K (50%; +255 K) in 8 of decomposition, or 126 K (24%; +37 K) with graphite, against 86 K. Temperatures outside 50 to 650 °C count as those ends, and without graphite 9 of the 15 precursors didn't decompose below 650 °C. Most of the processes that grew the metal burn the ligands of Ru, Rh or Ir, and none confirms the model's growth from a chloride, or of a silicide or an aluminide.", "The model also missed our pass mark on published processes for Co, Cu, Ni, Pt, W and four nitrides, with no silicide or aluminide among them. They were listed beforehand, but the model was then changed after runs on closely related cycles, and a few weren't calculated. In rev-vdW-DF2 it grew the metal in 13 of 15 that did (7 if every adsorbate crowds every other, and 4 in RPBE), though two of those were only a Cu precursor's own decomposition. The count stayed at 13 until more of nitrogen's steps were added, which made it 14, but that came after these results had been seen, so the gain is no test. It grew the metal in just 2 of 12 more that had been set aside as poorer tests. It grew a conducting nitride in 2 of 10 that did, and only from 450 °C. Of 28 that gave an oxide, another nitride or nothing, it wrongly grew the conductor in 11 (4 with that crowding), and nothing in 14. With O₂ or O₃ as the only co-reactant, all 12 processes of Co, Cu, Ni and W really gave oxides, but it gave the metal in 7. It was off by a mean 122 K (23% of the absolute temperature; +89 K with its sign) in 11 lowest reported temperatures of growth, most of all on the nitrides, against 79 K for guessing their median. In 11 temperatures of decomposition, many only bounds and none on Cu or Ni, it was off by 264 K (51%; +264 K), or 135 K (26%; +84 K) with graphite, against 66 K. Those figures count as 650 °C the 2 that didn't grow below that, and the 7 that didn't decompose (1 with graphite).", "Against the tabulated enthalpies of 26 whole reactions of 12 precursors (halides, carbonyls and RuO₄), for each molecule of precursor, the mean absolute error was 1.57 eV (47% of the mean size) in rev-vdW-DF2, 1.59 (47%) in r²SCAN+rVV10, 1.94 (57%) in optB88-vdW and 1.76 (52%) in RPBE. Every one was too far uphill in every method, so the methods' spread doesn't show this error. VASP repeated three of them in all but RPBE, and was a further 0.05 to 0.36 eV uphill (2% to 13% of the error). In rev-vdW-DF2, 93 differences between them of over 0.3 eV (5.1 on average) were 15% off, and 95% had the right sign. So rev-vdW-DF2 missed our pass mark (0.5 eV and 15%). For 3 that burn two precursors' ligands, the mean absolute error was 5.53 eV (8.9% of the mean size) in rev-vdW-DF2, 4.46 (7.1%) in r²SCAN+rVV10, 5.67 (9.1%) in optB88-vdW and 4.88 (7.8%) in RPBE. So rev-vdW-DF2 missed our pass mark (the same).", "Against 15 barriers of small molecules on Ru, Rh, Ir and NiAl, derived from measurements (three are those of functionals that match molecular beams, one of them RPBE), the mean absolute error was 0.41 eV (46% of the mean size) in rev-vdW-DF2, 0.50 (55%) in r²SCAN+rVV10, 0.35 (39%) in optB88-vdW and 0.16 (18%) in RPBE. On average rev-vdW-DF2 put the 7 from the gas 0.56 eV (77%) too low, the 5 splittings on the surface 0.29 eV (31%) too low and the 3 recombinations 0.28 eV (22%) too high. In rev-vdW-DF2, 29 differences between them of over 0.2 eV (0.87 on average) were 58% off, and 86% had the right sign. So rev-vdW-DF2 missed our pass mark (0.2 eV and 25%, with differences under 50% off and 85% right in sign). RPBE met it. Trends between faces are barely tested. No measured case had a halogen, a precursor or a large ligand, or was on Mo or a silicide.", "Against 9 binding energies of H, O and small molecules on Ru, Rh and Ir, derived from measurements, the mean absolute error was 0.33 eV (29% of the mean size) in rev-vdW-DF2, 0.49 (43%) in r²SCAN+rVV10, 0.33 (29%) in optB88-vdW and 0.29 (25%) in RPBE. In rev-vdW-DF2, all of them were too strong. RPBE's error is mostly that of NH₃ and two alkanes, which it binds too weakly or not at all. In rev-vdW-DF2, 7 differences between them of over 0.2 eV (0.61 on average) were 25% off, and 100% had the right sign. So rev-vdW-DF2 missed our pass mark (0.2 eV and 25%, with differences under 50% off and 85% right in sign). Trends between faces are barely tested. No measured case had a halogen, a precursor or a large ligand, or was on Mo or a compound."], "this_network": {"fragments": 62, "steps": {"with a saddle": 74, "with no saddle on their lowest proposed path": 3, "with an estimated top": 4, "dropped, since a fragment of theirs falls apart by itself": 2, "left out for want of a value": 2}, "layers": 9, "left_out": ["WH* + H* → W* + H2*", "WH2* + H* → WH* + H2*"]}, "how_steps_are_given": "Each functional's list is the reaction energy and the barrier (electronic, in eV), and log10 of the rate constant per second at 200, 300 and 400 °C. All are for the bare face, and count from reactants that lie apart, so crowding changes them. A rate is the constant times each reactant's coverage, and a landing's is for one site at its dose's pressure. The bonds and the prefactor are rev-vdW-DF2's, and the prefactor goes with the electronic barrier at 300 °C. The lists of fastest steps rank only scissions, chosen transfers and desorption, and not additions or most other reverse steps, which may be faster.", "cycle": {"simulation": "rev-vdW-DF2's at 400 °C", "outcome": "no growth of W, with solid WC favoured", "route": "A closed route for one unit of film, which doesn't run at any useful rate. It's pieced together from the commonest steps in any of that simulation's cycles, with a preference for taking up a co-reactant and for ordinary by-products. On balance this route takes up no CH3CH2I.", "net": {"reaction": "WH2Cp2(g) + 4 H2(g) → W(s) + 5 C2H4(g)", "electronic energy, and free energy at 200, 300 and 400 °C with each gas at 1 bar, in eV": {"rev-vdW-DF2": [-0.4, -0.62, -0.79, -0.95], "r²SCAN+rVV10": [-0.53, -0.75, -0.92, -1.08], "optB88-vdW": [-0.57, -0.79, -0.96, -1.12], "RPBE": [-1.38, -1.59, -1.77, -1.93]}, "agreement": "The functionals agree on the sign at 300 °C, where they differ by up to 0.98 eV, or 88% of its mean size.", "by_other_methods": {"about": "Enthalpy at 298 K, partly from measurement. The gases and the solid's free atoms are in each method, in Gaussians, with rev-vdW-DF2's vibrations. The atoms condense by their elements' measured enthalpies of sublimation (CRC Handbook, 2000), and a compound forms from its elements in rev-vdW-DF2. It has no spin–orbit coupling, whose lowering of a heavy atom would put deposition further downhill. No rate or simulation uses it. Against the tabulated enthalpies of 12 reductions of gaseous halides and oxides by H₂, the mean absolute error was 0.46 eV (20% of the mean size) in ωB97M-V, 0.55 (23%) in ωB97M(2) and 0.35 (15%) in CCSD(T). So ωB97M-V missed our pass mark (0.5 eV and 15%). On the 26 reactions by which the slabs' methods were checked, the mean absolute error was 0.72 eV (21% of the mean size) in ωB97M-V, 0.85 (25%) in ωB97M(2) and 0.32 (9.4%) in CCSD(T). On the 3 that burn ligands, the mean absolute error was 1.68 eV (2.7% of the mean size) in ωB97M-V, 1.68 (2.7%) in ωB97M(2) and 0.32 (2.1%) in CCSD(T) (on the 1 that gave a value). No scored case had Rh or Ir.", "enthalpy_at_25_°C_eV": {"CCSD(T)": -0.16, "ωB97M-V": -0.44, "ωB97M(2)": 0.53}}}, "doses": [{"dose": "WH2Cp2", "sum": "WH2Cp2(g) → W(s) + 6 H2(g) + 5 C2*", "steps": [{"step": "WH2Cp2(g) → WH2Cp2*", "rev-vdW-DF2": [-5.02, 0.0, 3.7, 3.6, 3.6], "r²SCAN+rVV10": [-5.53, 0.0, 3.7, 3.6, 3.6], "optB88-vdW": [-4.8, 0.0, 3.7, 3.6, 3.6], "RPBE": [-2.82, 0.0, 3.7, 3.6, 3.6]}, {"step": "WH2Cp2* → WHCp2* + H*", "rev-vdW-DF2": [-0.16, 0.25, 11.5, 11.9, 12.2], "r²SCAN+rVV10": [-0.29, 0.2, 12.0, 12.3, 12.5], "optB88-vdW": [-0.1, 0.3, 11.0, 11.5, 11.8], "RPBE": [-0.23, 0.23, 11.7, 12.1, 12.3], "bonds_at_the_saddle": "W–H 2.35 Å", "log10_prefactor": 14.1}, {"step": "WHCp2* → WCp2* + H*", "rev-vdW-DF2": [-0.19, 0.14, 12.1, 12.2, 12.4], "r²SCAN+rVV10": [-0.31, 0.14, 12.1, 12.3, 12.4], "optB88-vdW": [-0.13, 0.18, 11.6, 11.9, 12.0], "RPBE": [-0.13, 0.25, 11.0, 11.3, 11.6], "bonds_at_the_saddle": "W–H 2.36 Å", "log10_prefactor": 13.5}, {"step": "WCp2* → W(cyclo[CCHCHCHCH])(Cp)* + H*", "rev-vdW-DF2": [-0.73, 0.35, 10.6, 11.0, 11.3], "r²SCAN+rVV10": [-0.8, 0.35, 10.6, 11.0, 11.3], "optB88-vdW": [-0.79, 0.42, 9.8, 10.4, 10.8], "RPBE": [-0.84, 0.43, 9.7, 10.3, 10.7], "bonds_at_the_saddle": "C–H 1.53 Å", "log10_prefactor": 14.1}, {"step": "W(cyclo[CCHCHCHCH])(Cp)* → W(Cp)* + cyclo[CCHCHCHCH]*", "rev-vdW-DF2": [0.56, 0.95, 3.0, 4.7, 6.0], "r²SCAN+rVV10": [0.37, 1.03, 2.1, 4.0, 5.3], "optB88-vdW": [0.55, 0.93, 3.2, 4.9, 6.1], "RPBE": [0.27, 0.86, 3.9, 5.5, 6.6], "bonds_at_the_saddle": "W–C 3.32 Å", "log10_prefactor": 13.1}, {"step": "W(Cp)* → W* + (Cp)*", "note": "Its lowest proposed path only rose, with no saddle, so the barrier is a lower bound for that path.", "rev-vdW-DF2": [-0.06, 0.13, 11.3, 11.3, 11.3], "r²SCAN+rVV10": [-0.09, 0.14, 11.2, 11.2, 11.2], "optB88-vdW": [0.12, 0.33, 9.1, 9.5, 9.8], "RPBE": [0.57, 0.87, 3.4, 4.8, 5.8], "log10_prefactor": 12.4}, {"step": "(Cp)* → CHCHCHCHCH*", "rev-vdW-DF2": [-0.74, 0.48, 8.3, 9.1, 9.6], "r²SCAN+rVV10": [-0.9, 0.47, 8.3, 9.1, 9.6], "optB88-vdW": [-0.66, 0.5, 8.0, 8.9, 9.5], "RPBE": [-0.61, 0.5, 8.0, 8.8, 9.4], "bonds_at_the_saddle": "C–C 1.98 Å", "log10_prefactor": 13.2}, {"step": "cyclo[CCHCHCHCH]* → CHCHCHCHC*", "rev-vdW-DF2": [-1.03, 0.41, 9.3, 10.0, 10.5], "r²SCAN+rVV10": [-1.13, 0.45, 8.9, 9.7, 10.2], "optB88-vdW": [-1.03, 0.42, 9.2, 9.9, 10.4], "RPBE": [-1.02, 0.42, 9.2, 9.9, 10.4], "bonds_at_the_saddle": "C–C 1.94 Å", "log10_prefactor": 13.6}, {"step": "CHCHCHCHCH* → CHCHCHCHC* + H*", "rev-vdW-DF2": [-0.57, 0.38, 9.8, 10.5, 10.9], "r²SCAN+rVV10": [-0.68, 0.43, 9.3, 10.1, 10.6], "optB88-vdW": [-0.63, 0.35, 10.2, 10.8, 11.2], "RPBE": [-0.68, 0.33, 10.4, 10.9, 11.3], "bonds_at_the_saddle": "C–H 1.54 Å", "log10_prefactor": 13.8}, {"step": "CHCHCHCHC* → CHCCHCHC* + H*", "times": "2", "rev-vdW-DF2": [-0.84, 0.3, 10.7, 11.1, 11.3], "r²SCAN+rVV10": [-1.01, 0.26, 11.1, 11.4, 11.6], "optB88-vdW": [-0.77, 0.37, 9.9, 10.4, 10.8], "RPBE": [-0.81, 0.38, 9.8, 10.3, 10.7], "bonds_at_the_saddle": "C–H 1.42 Å", "log10_prefactor": 13.7}, {"step": "CHCCHCHC* → CCHCHC* + CH*", "times": "2", "rev-vdW-DF2": [-0.34, 0.93, 4.2, 5.8, 7.0], "r²SCAN+rVV10": [-0.53, 0.94, 4.1, 5.8, 6.9], "optB88-vdW": [-0.33, 0.95, 4.0, 5.7, 6.9], "RPBE": [-0.42, 0.95, 4.0, 5.7, 6.9], "bonds_at_the_saddle": "C–C 2.03 Å", "log10_prefactor": 14.0}, {"step": "CCHCHC* → CCHCC* + H*", "times": "2", "rev-vdW-DF2": [-0.03, 0.98, 3.6, 5.2, 6.4], "r²SCAN+rVV10": [-0.11, 1.03, 3.1, 4.8, 6.0], "optB88-vdW": [0.05, 1.07, 2.7, 4.5, 5.7], "RPBE": [0.05, 1.08, 2.6, 4.4, 5.6], "bonds_at_the_saddle": "C–H 1.41 Å", "log10_prefactor": 13.9}, {"step": "CCHCC* → CHC* + C2*", "times": "2", "rev-vdW-DF2": [-1.31, 0.26, 10.4, 10.8, 11.1], "r²SCAN+rVV10": [-1.62, 0.16, 11.5, 11.7, 11.9], "optB88-vdW": [-1.29, 0.31, 9.8, 10.4, 10.7], "RPBE": [-1.33, 0.33, 9.7, 10.2, 10.6], "bonds_at_the_saddle": "C–C 1.80 Å", "log10_prefactor": 13.1}, {"step": "CHC* → C2* + H*", "times": "2", "rev-vdW-DF2": [-0.15, 1.0, 3.8, 5.5, 6.7], "r²SCAN+rVV10": [-0.28, 1.04, 3.5, 5.2, 6.4], "optB88-vdW": [-0.13, 1.04, 3.5, 5.2, 6.4], "RPBE": [-0.12, 1.08, 3.0, 4.9, 6.1], "bonds_at_the_saddle": "C–H 1.61 Å", "log10_prefactor": 14.3}, {"step": "CH* → C* + H*", "times": "2", "rev-vdW-DF2": [0.11, 1.28, 0.6, 2.8, 4.4], "r²SCAN+rVV10": [0.01, 1.27, 0.7, 2.9, 4.4], "optB88-vdW": [0.17, 1.33, 0.1, 2.3, 4.0], "RPBE": [0.25, 1.32, 0.2, 2.5, 4.1], "bonds_at_the_saddle": "C–H 1.58 Å", "log10_prefactor": 14.1}, {"step": "2 C* → C2*", "rev-vdW-DF2": [-0.17, 1.71, -4.8, -1.7, 0.5], "r²SCAN+rVV10": [-0.07, 1.87, -6.5, -3.1, -0.7], "optB88-vdW": [-0.24, 1.65, -4.1, -1.1, 1.0], "RPBE": [-0.37, 1.5, -2.5, 0.2, 2.2], "bonds_at_the_saddle": "C–C 2.04 Å", "log10_prefactor": 13.4}, {"step": "2 H* → H2*", "times": "6", "rev-vdW-DF2": [1.03, 1.07, 2.5, 4.6, 6.0], "r²SCAN+rVV10": [1.21, 1.23, 0.6, 3.0, 4.8], "optB88-vdW": [1.0, 1.05, 2.8, 4.7, 6.1], "RPBE": [1.01, 1.06, 2.7, 4.7, 6.1], "bonds_at_the_saddle": "H–H 1.05 Å", "log10_prefactor": 14.0}, {"step": "H2* → H2(g)", "times": "6", "rev-vdW-DF2": [0.43, 0.43, 10.3, 11.0, 11.5], "r²SCAN+rVV10": [0.58, 0.58, 8.8, 9.7, 10.4], "optB88-vdW": [0.37, 0.37, 11.0, 11.5, 11.9], "RPBE": [0.25, 0.25, 12.2, 12.6, 12.8], "log10_prefactor": 14.8}, {"step": "W* → W(s)", "reaction_energy_eV": {"rev-vdW-DF2": -1.3, "r²SCAN+rVV10": -1.36, "optB88-vdW": -1.22, "RPBE": -1.2}}]}, {"dose": "H2", "sum": "10 H2(g) + 5 C2* → 5 C2H4(g)", "steps": [{"step": "H2(g) → H2*", "times": "10", "rev-vdW-DF2": [-0.43, 0.0, 5.8, 5.7, 5.7], "r²SCAN+rVV10": [-0.58, 0.0, 5.8, 5.7, 5.7], "optB88-vdW": [-0.37, 0.0, 5.8, 5.7, 5.7], "RPBE": [-0.25, 0.0, 5.8, 5.7, 5.7]}, {"step": "H2* → 2 H*", "times": "10", "rev-vdW-DF2": [-1.03, 0.04, 13.0, 13.1, 13.0], "r²SCAN+rVV10": [-1.21, 0.02, 13.0, 13.1, 13.1], "optB88-vdW": [-1.0, 0.06, 12.9, 12.9, 12.9], "RPBE": [-1.01, 0.05, 13.0, 13.0, 13.0], "bonds_at_the_saddle": "H–H 1.05 Å", "log10_prefactor": 13.4}, {"step": "C2* + H* → CHC*", "times": "5", "rev-vdW-DF2": [0.15, 1.16, 1.2, 3.4, 4.9], "r²SCAN+rVV10": [0.28, 1.31, -0.4, 2.0, 3.7], "optB88-vdW": [0.13, 1.17, 1.1, 3.3, 4.8], "RPBE": [0.12, 1.2, 0.8, 3.0, 4.6], "bonds_at_the_saddle": "C–H 1.61 Å", "log10_prefactor": 13.6}, {"step": "CHC* + H* → C2H2*", "times": "5", "rev-vdW-DF2": [0.01, 1.15, 1.4, 3.6, 5.1], "r²SCAN+rVV10": [0.11, 1.32, -0.4, 2.1, 3.8], "optB88-vdW": [-0.02, 1.16, 1.4, 3.5, 5.0], "RPBE": [-0.02, 1.19, 1.0, 3.2, 4.8], "bonds_at_the_saddle": "C–H 1.66 Å", "log10_prefactor": 13.7}, {"step": "C2H2* + H* → CH2CH*", "times": "5", "rev-vdW-DF2": [1.31, 1.4, -2.4, 0.3, 2.2], "r²SCAN+rVV10": [1.52, 1.56, -4.1, -1.1, 1.0], "optB88-vdW": [1.26, 1.39, -2.2, 0.4, 2.3], "RPBE": [1.32, 1.41, -2.5, 0.2, 2.1], "bonds_at_the_saddle": "C–H 1.23 Å", "log10_prefactor": 12.6}, {"step": "CH2CH* + H* → C2H4*", "times": "5", "rev-vdW-DF2": [0.65, 0.96, 3.0, 4.8, 6.0], "r²SCAN+rVV10": [0.75, 1.08, 1.7, 3.7, 5.2], "optB88-vdW": [0.61, 0.95, 3.1, 4.8, 6.1], "RPBE": [0.62, 0.96, 2.9, 4.7, 6.0], "bonds_at_the_saddle": "C–H 1.65 Å", "log10_prefactor": 13.2}, {"step": "C2H4* → C2H4(g)", "times": "5", "rev-vdW-DF2": [1.88, 1.88, -3.1, 0.4, 2.8], "r²SCAN+rVV10": [2.23, 2.23, -6.9, -2.7, 0.2], "optB88-vdW": [1.7, 1.7, -1.3, 1.9, 4.1], "RPBE": [1.05, 1.05, 5.6, 7.6, 9.0], "log10_prefactor": 16.9}]}]}, "competing_reactions": {"fastest_steps_of_each_reactant_and_ligand": {"WH2Cp2*": [{"step": "WH2Cp2* → WHCp2* + H*", "values": "as above"}, {"step": "WH2Cp2* → WH2(Cp)* + (Cp)*", "rev-vdW-DF2": [-0.29, 0.46, 8.0, 8.8, 9.4], "r²SCAN+rVV10": [-0.49, 0.41, 8.6, 9.4, 9.8], "optB88-vdW": [-0.3, 0.52, 7.5, 8.4, 9.0], "RPBE": [-0.63, 0.4, 8.7, 9.4, 9.9], "bonds_at_the_saddle": "W–C 2.75 Å", "log10_prefactor": 12.9}, {"step": "WH2Cp2* → WH2(cyclo[CCHCHCHCH])(Cp)* + H*", "rev-vdW-DF2": [-0.81, 0.75, 6.8, 8.0, 8.8], "r²SCAN+rVV10": [-0.9, 0.83, 6.0, 7.3, 8.3], "optB88-vdW": [-0.81, 0.79, 6.4, 7.7, 8.6], "RPBE": [-0.84, 0.8, 6.3, 7.6, 8.5], "bonds_at_the_saddle": "C–H 1.69 Å", "log10_prefactor": 14.6}, {"step": "WH2Cp2* → WH2Cp2(g)", "rev-vdW-DF2": [5.02, 5.02, -36.2, -26.7, -20.1], "r²SCAN+rVV10": [5.53, 5.53, -41.6, -31.2, -24.0], "optB88-vdW": [4.8, 4.8, -33.9, -24.9, -18.5], "RPBE": [2.82, 2.82, -12.7, -7.4, -3.7], "log10_prefactor": 17.4}], "CH3CH2I*": [{"step": "CH3CH2I* → CH2CH2I* + H*", "note": "In DFT further bonds parted beyond its top.", "rev-vdW-DF2": [-0.56, 0.09, 12.1, 12.1, 12.1], "r²SCAN+rVV10": [-0.78, 0.05, 12.5, 12.4, 12.4], "optB88-vdW": [-0.41, 0.13, 11.7, 11.7, 11.8], "RPBE": [-0.17, 0.27, 10.1, 10.5, 10.7], "bonds_at_the_saddle": "C–H 1.21 Å", "log10_prefactor": 12.9}, {"step": "CH3CH2I* → C2H2* + 3 H* + I*", "note": "Its top isn't a converged saddle, but is held where a learned potential's was. In DFT further bonds parted beyond its top. No minimum was found for CH3CHI*, whose pieces stand for it.", "rev-vdW-DF2": [-4.6, 0.11, 10.9, 11.0, 11.2], "r²SCAN+rVV10": [-5.37, 0.11, 10.9, 11.0, 11.2], "optB88-vdW": [-4.3, 0.12, 10.7, 10.9, 11.0], "RPBE": [-4.12, 0.18, 10.1, 10.4, 10.6], "log10_prefactor": 12.0}, {"step": "CH3CH2I* → CH3CH2I(g)", "rev-vdW-DF2": [1.35, 1.35, 2.3, 4.6, 6.3], "r²SCAN+rVV10": [1.56, 1.56, 0.1, 2.8, 4.7], "optB88-vdW": [1.32, 1.32, 2.6, 4.9, 6.5], "RPBE": [0.52, 0.52, 11.2, 12.0, 12.5], "log10_prefactor": 16.5}], "H2*": [{"step": "H2* → 2 H*", "values": "as above"}, {"step": "H2* → H2(g)", "values": "as above"}], "(Cp)*": [{"step": "(Cp)* → CHCHCHCHCH*", "values": "as above"}, {"step": "(Cp)* → cyclo[CCHCHCHCH]* + H*", "rev-vdW-DF2": [-0.29, 0.91, 5.3, 6.8, 7.8], "r²SCAN+rVV10": [-0.45, 0.95, 4.9, 6.5, 7.5], "optB88-vdW": [-0.25, 0.95, 4.9, 6.5, 7.5], "RPBE": [-0.27, 0.94, 5.1, 6.6, 7.6], "bonds_at_the_saddle": "C–H 1.63 Å", "log10_prefactor": 14.8}]}, "the_precursor_alone": {"about": "One dose and purge of the precursor on the clean face at 400 °C, in rev-vdW-DF2's simulation.", "gases_given_off_less_taken_up_per_nm2": {"H2(g)": 8.4, "WH2Cp2(g)": -1.6, "C2H2(g)": 0.051}, "left_on_each_nm2": {"C2*": 4.7, "CCHCC*": 1.3, "CHCCHCHC*": 0.13}, "one_of_its_routes": "WH2Cp2(g) → W(s) + 2 CCHCC* + 5 H2(g) + C2*", "steps": [{"step": "WH2Cp2(g) → WH2Cp2*", "values": "as above"}, {"step": "WH2Cp2* → WHCp2* + H*", "values": "as above"}, {"step": "WHCp2* → WCp2* + H*", "values": "as above"}, {"step": "WCp2* → W(cyclo[CCHCHCHCH])(Cp)* + H*", "values": "as above"}, {"step": "W(cyclo[CCHCHCHCH])(Cp)* → W(Cp)* + cyclo[CCHCHCHCH]*", "values": "as above"}, {"step": "W(Cp)* → W* + (Cp)*", "values": "as above"}, {"step": "(Cp)* → CHCHCHCHCH*", "values": "as above"}, {"step": "cyclo[CCHCHCHCH]* → CHCHCHCHC*", "values": "as above"}, {"step": "CHCHCHCHCH* → CHCHCHCHC* + H*", "values": "as above"}, {"step": "CHCHCHCHC* → CHCCHCHC* + H*", "times": "2", "values": "as above"}, {"step": "CHCCHCHC* → CCHCHC* + CH*", "times": "2", "values": "as above"}, {"step": "CCHCHC* → CCHCC* + H*", "times": "2", "values": "as above"}, {"step": "CH* → C* + H*", "times": "2", "values": "as above"}, {"step": "2 C* → C2*", "values": "as above"}, {"step": "2 H* → H2*", "times": "5", "values": "as above"}, {"step": "H2* → H2(g)", "times": "5", "values": "as above"}, {"step": "W* → W(s)", "values": "as above"}]}, "by_thermodynamics": {"about": "Each reactant's most favourable overall reaction by itself or with the film, whatever its rate, among the calculated solids and this network's gases, by rev-vdW-DF2's free energy at 300 °C.", "WH2Cp2": {"reaction": "9 W(s) + WH2Cp2(g) → 10 WC(s) + 6 H2(g)", "electronic energy, and free energy at 200, 300 and 400 °C with each gas at 1 bar, in eV": {"rev-vdW-DF2": [-6.65, -10.3, -10.79, -11.28], "r²SCAN+rVV10": [-6.09, -9.73, -10.22, -10.72], "optB88-vdW": [-6.27, -9.92, -10.41, -10.9], "RPBE": [-3.11, -6.76, -7.25, -7.74]}, "agreement": "The functionals agree on the sign at 300 °C, where they differ by up to 3.54 eV, or 37% of its mean size."}, "CH3CH2I": {"reaction": "5/2 W(s) + CH3CH2I(g) → 1/2 WI2(s) + 2 WC(s) + 5/2 H2(g)", "electronic energy, and free energy at 200, 300 and 400 °C with each gas at 1 bar, in eV": {"rev-vdW-DF2": [-0.76, -1.79, -1.91, -2.02], "r²SCAN+rVV10": [-0.57, -1.6, -1.71, -1.83], "optB88-vdW": [-0.78, -1.81, -1.93, -2.04], "RPBE": [0.36, -0.67, -0.79, -0.9]}, "agreement": "The functionals agree on the sign at 300 °C, where they differ by up to 1.14 eV, or 72% of its mean size."}, "H2": "none"}, "decomposition_in_the_gas": {"method": "Single points in Gaussian bases in our DFT code, on PBE0-D3(BJ) structures, for the single steps that a search with the learned potential OrbMol-v2 found likeliest. Saddles have transition-state theory's rates, and bonds that break without one a ceiling, from rejoining at every collision. The rates are for 10 Pa of the vapour in 100 Pa of N2, and are forward ones alone, so less is lost where the products rejoin. Surfaces, chains and routes of several steps aren't counted, and can be far faster. Against 5 measured rates of silanes' and aluminium alkyls' eliminations at high pressure, the rates were off by a mean factor of 18.1 in ωB97M-V, 19.8 in PBE0-D3(BJ) and 86.0 in r²SCAN-D4. As free-energy barriers, in ωB97M-V, 8 differences between them of over 0.2 eV (0.68 on average) were 29% off, and 100% had the right sign. So ωB97M-V missed our pass mark (tenfold, with differences under 50% off and 85% right in sign). No transition metal's rate was checked, nor the slowing at low pressure. These rates aren't in the simulation.", "WH2Cp2": {"fastest_at_400_°C": "WH2Cp2 → WCp2 + H2", "doubts": ["Some of these results are doubtful; see the notes after them."], "log10 of a ceiling on the calculated channels' forward rate per second at 200, 300 and 400 °C": {"ωB97M-V": [0.0, 3.2, 5.3], "PBE0-D3(BJ)": [-0.8, 2.5, 4.8], "r²SCAN-D4": [-0.6, 2.7, 5.0], "ωB97M(2)": [-3.0, 0.8, 3.4], "CCSD(T)": [-1.4, 2.0, 4.4]}, "notes_on_the_results": {"doubts": ["The fastest channel, WH2Cp2 → WCp2 + H2, needs a change of spin, so its real rate may be lower by many powers of ten."]}}, "CH3CH2I": {"fastest_at_400_°C": "CH3CH2I → C2H5 + I", "log10 of a ceiling on the calculated channels' forward rate per second at 200, 300 and 400 °C": {"ωB97M-V": [-9.1, -5.1, -2.4], "PBE0-D3(BJ)": [-9.4, -5.3, -2.5], "r²SCAN-D4": [-8.0, -4.2, -1.5], "ωB97M(2)": [-10.2, -6.0, -3.1], "CCSD(T)": [-10.0, -5.8, -3.0]}}, "H2": {"fastest_at_400_°C": "H2 → 2 H", "log10 of a ceiling on the calculated channels' forward rate per second at 200, 300 and 400 °C": {"ωB97M-V": [-39.8, -31.6, -25.8], "PBE0-D3(BJ)": [-38.0, -30.1, -24.5], "r²SCAN-D4": [-39.4, -31.3, -25.6], "ωB97M(2)": [-39.8, -31.6, -25.8], "CCSD(T)": [-40.2, -31.9, -26.1]}}}}, "simulated_growth": {"about": "Simulated every 25 °C. Growth is the metal's atoms a nm² in the last cycle, and counts from 0.15. It's unlimited, as in chemical vapour deposition, if it's over 30 or if a dose of the precursor by itself still deposits over a quarter as much after 200 to 1,900 s of it, on the shared steps, which lack any traps or routes that this cycle's add. That deposit may then still be changing, by tenfold or more. What one reactant deposits otherwise is named at about that share, and etching is a net loss of the metal. Such rates assume an endless supply of gas. Self-limited growth needn't be saturated, since the cycle may clear the residues that stop a reactant by itself. A window is where growth is self-limited, the metal's share of the deposit is within 9 at.% of the film's, the precursor doesn't go on depositing with its residues, and no foreign solid is named. One is named only if it's favoured at the end of every dose (in unlimited growth, of the precursor's), among the elements and the incomplete set of compounds, nearly all binary, that were calculated. The face also has to hold over one atom a nm² of each of its foreign elements, even if only in whole ligands, so a solid may be favoured within a window too. Of several, the one that gains most for each of its atoms is named, though another may be more stable. All four functionals put every checked deposition from a halide, a carbonyl or RuO4 too far uphill, by about half of its enthalpy's mean size, so a lack of growth, or etching, may be false even where they agree.", "doubt": "As the precursor lands, a ligand already lets go of much of its hold on the metal, so its binding includes that, and its first barriers aren't those of the whole molecule. Whether a search finds such a form is partly chance, and can make similar precursors' binding differ by over 2 eV. The precursor's carbon has no sink in the model's main runs, so any that stays shuts the face, and limits the growth by assumption. A lack of deposition by the precursor alone, or a window's upper end, is therefore no sign that it's stable. In the other limit, if its carbon can also become graphite with no barrier, which may be too easy, the precursor alone first goes on depositing at 150 °C in rev-vdW-DF2. Only bare C atoms and chains become graphite, so any other fragments can jam the face, and delay that by over 100 K.", "rev-vdW-DF2": {"outcomes": {"50 to 225 °C": "no growth of W, with solid C favoured", "250 to 650 °C": "no growth of W, with solid WC favoured"}, "°C": [100, 150, 200, 250, 300, 350, 400], "W in a cycle": [0, 0, 0, 0, 0, 0, 0], "W from the precursor alone, with no sink for its carbon": [0, 0, 0, 0, 0, 0, 0], "W from the precursor alone, if its residues can form solids, and its carbon graphite, with no barrier": [0, 0.72, 2.1, 7.6, 89, 930, 7000], "C left in broken ligands by its first dose": [18, 18, 18, 17, 17, 16, 15], "at_400_°C_where_the_cycles_give_no_growth": {"left_on_each_nm2": {"C2*": 7.0, "I*": 0.46}, "most_limiting_step": "CH2CH* + H* → C2H4*, in the dose and purge of H2. Its barrier on the bare face is 0.96 eV. Made ten times faster both ways, it raises the growth a few cycles later from 1.4e-07 to 0.0052, the most of 24 tried that pile up no residue. Over the last 20 of 200 more cycles the mean growth is 0.0052 with that haste, and 2.1e-07 without."}}, "r²SCAN+rVV10": {"outcomes": {"50 °C": "no growth of W, with solid WC favoured", "75 to 275 °C": "no growth of W, with solid C favoured", "300 to 650 °C": "no growth of W, with solid WC favoured"}, "°C": [100, 150, 200, 250, 300, 350, 400], "W in a cycle": [0, 0, 0, 0, 0, 0, 0], "W from the precursor alone, with no sink for its carbon": [0, 0, 0, 0, 0, 0, 0], "W from the precursor alone, if its residues can form solids, and its carbon graphite, with no barrier": [0, 0.017, 1.6, 3.0, 22, 220, 1900], "C left in broken ligands by its first dose": [15, 18, 18, 18, 17, 16, 16], "at_400_°C_where_the_cycles_give_no_growth": {"left_on_each_nm2": {"C2*": 7.0, "I*": 0.45}, "most_limiting_step": "CH2CH* + H* → C2H4*, in the dose and purge of H2. Its barrier on the bare face is 1.08 eV. Made ten times faster both ways, it raises the growth a few cycles later from 1.5e-06 to 0.0024, the most of 25 tried that pile up no residue. Over the last 20 of 200 more cycles the mean growth is 0.0024 with that haste, and 2e-06 without."}}, "optB88-vdW": {"outcomes": {"50 to 300 °C": "no growth of W, with solid C favoured", "325 to 400 °C": "no growth of W, with solid WC favoured", "425 to 450 °C": "no growth of W, with solid C favoured", "475 to 650 °C": "no growth of W, with solid WC favoured"}, "°C": [100, 150, 200, 250, 300, 350, 400], "W in a cycle": [0, 0, 0, 0, 0, 0, 0], "W from the precursor alone, with no sink for its carbon": [0, 0, 0, 0, 0, 0, 0], "W from the precursor alone, if its residues can form solids, and its carbon graphite, with no barrier": [0, 0.89, 2.0, 6.6, 82, 880, 6200], "C left in broken ligands by its first dose": [18, 18, 18, 17, 17, 16, 16], "at_400_°C_where_the_cycles_give_no_growth": {"left_on_each_nm2": {"C2*": 7.0, "I*": 0.25}}}, "RPBE": {"outcomes": {"50 to 225 °C": "no growth of W, with solid C favoured", "250 to 350 °C": "no growth of W, with solid WC favoured", "375 to 400 °C": "no growth of W, with solid C favoured", "425 to 525 °C": "no growth of W, with solid WC favoured", "550 to 650 °C": "self-limited growth, with solid WC favoured"}, "°C": [100, 150, 200, 250, 300, 350, 400], "W in a cycle": [0, 0, 0, 0, 0, 0, 0.0052], "W from the precursor alone, with no sink for its carbon": [0, 0, 0, 0, 0, 0, 0], "W from the precursor alone, if its residues can form solids, and its carbon graphite, with no barrier": [0.15, 2.3, 26, 450, 5000, 37000, 100000], "C left in broken ligands by its first dose": [18, 18, 17, 16, 15, 14, 14], "at_400_°C_where_the_cycles_give_no_growth": {"left_on_each_nm2": {"C2*": 7.0, "I*": 0.2, "C*": 0.051}, "most_limiting_step": "C2H2* → C2H2(g), in the dose and purge of H2. Its barrier on the bare face is 3.84 eV. Made ten times faster both ways, it raises the growth a few cycles later from 0.0052 to 0.04, the most of 22 tried that pile up no residue. Over the last 20 of 200 more cycles the mean growth is 0.04 with that haste, and 0.0052 without."}}, "rev-vdW-DF2, if every adsorbate crowds every other": {"50 to 75 °C": "no growth of W, with solid WC favoured", "100 to 300 °C": "no growth of W, with solid C favoured", "325 to 650 °C": "no growth of W, with solid WC favoured"}, "rev-vdW-DF2, if a metal atom can join or leave the film with one halogen, as at a kink": {"50 to 225 °C": "no growth of W, with solid C favoured", "250 to 650 °C": "no growth of W, with solid WC favoured"}}, "one_simulated_cycle": {"about": "Cycle 100 of rev-vdW-DF2's simulation at 400 °C, on each nm². Only the largest amounts are given.", "doses": [{"dose": "WH2Cp2", "gases_given_off_less_taken_up": {}, "left_after_its_purge": {"C2*": 7.0, "I*": 0.45}}, {"dose": "CH3CH2I", "gases_given_off_less_taken_up": {"H2(g)": 0.013, "CH3CH2I(g)": -0.0054}, "left_after_its_purge": {"C2*": 7.0, "I*": 0.46}}, {"dose": "H2", "gases_given_off_less_taken_up": {"H2(g)": -0.011, "C2H4(g)": 0.0053}, "left_after_its_purge": {"C2*": 7.0, "I*": 0.46}}], "atoms_still_piling_up_in_each_cycle": {"I": 0.0054}}, "simulated_window_up_to_400_°C": {"rev-vdW-DF2": "none", "r²SCAN+rVV10": "none", "optB88-vdW": "none", "RPBE": "none", "agreement": "No functional has one.", "rev-vdW-DF2, if every adsorbate crowds every other": "none", "rev-vdW-DF2, if the steps whose tops weren't found have no barrier": "none", "rev-vdW-DF2, if a metal atom can join or leave the film with one halogen, as at a kink": "none"}}